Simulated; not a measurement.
{"formula": "Ba6RhAg2Au", "space_group": "P2_1/c", "property": "Bader charges", "method": {"name": "r²SCAN, with Bader's analysis of the density", "program": "our DFT code", "known_error": "In our tests on over 100 crystals, our DFT code's and VASP's mean charges of an element differed by 0.01 e in the median, and by about 0.3 e at most, in perchlorates, where our DFT code's match a calculation with all the electrons."}, "notes": ["A Bader charge is not an oxidation state: in a salt it's usually smaller, and in an alloy it also counts how the atoms share the space.", "Our own script averages the atoms' charges, and gives any maximum of the density on a bond between two like atoms of a non-metal or metalloid to those atoms.", "Electrons between the atoms, as in an electride, count as an atom's unless the density has a maximum there.", "The values leave out spin–orbit coupling."], "structure": {"cell": {"a": 7.942, "b": 8.802, "c": 14.055, "beta": 123.03}, "sites": [["Ba", "4e", 0.105, 0.0406, 0.2408], ["Ba", "4e", 0.231, 0.6952, 0.0658], ["Ba", "4e", 0.3761, 0.1729, 0.0623], ["Rh", "2a", 0, 0, 0], ["Ag", "4e", 0.3031, 0.1063, 0.7545], ["Au", "2d", 0.5, 0, 0.5]], "relaxed_in": "r²SCAN", "starting_structure": "a calculated one from the Alexandria database"}, "values": {"mean_charges_e": {"Ba": 1.02, "Rh": -1.85, "Ag": -1.41, "Au": -1.44}, "mean_basin_volumes_Å3": {"Ba": 36.9, "Rh": 41.0, "Ag": 52.1, "Au": 45.6}}, "ground_state": {"method": "r²SCAN", "program": "our DFT code", "energy_above_hull_meV_per_atom": 23, "magnetic_order": "none"}, "run_times": {"this_property": ["Our DFT code, r²SCAN single point with Bader charges (20 atoms, 120 k-points): 53 s on 16 vCPUs (AMD EPYC)."]}}